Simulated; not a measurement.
{"series": "Ions by the loss of Br from CHₙClBr, in the gas", "what_changes": "the number of H ligands, n", "about": "These values are gathered from the members' own records, and the series may have further members that aren't given here. A pair of members is compared in the methods that have both. The methods disagree on it if two put it in opposite orders, each by more than any stated margin, and it's otherwise too close to tell if one is within that margin. Signs are counted likewise. A percentage is null where the mean size is within the margin. Agreement between methods doesn't show that they're right.", "quantities": [{"quantity": "the threshold at 0 K of dissociative attachment, with the electron on what is lost, in eV", "methods_and_checks": ["A threshold is the least energy that an electron has to bring for the parts at rest, with no barrier or resonance calculated, and a negative one means that the step gives out energy. Single points in PySCF, in a triple-zeta basis with diffuse functions (quadruple zeta for CCSD(T)), on ωB97X-D3(BJ) structures, with a shared spin–orbit shift and, unless the value is vertical, zero-point energy. A member may never have been made. Each ion has the lowest form that any start reached. Other isomers weren't searched for, and may lie lower. Thresholds of attachment aren't checked against measurements."], "members": [{"member": "e⁻ + CClBr → CCl + Br⁻", "ωB97M-V": -0.67, "PBE0-D3(BJ)": -0.58, "r²SCAN-D4": -0.62, "B2GP-PLYP-D3(BJ)": -0.7, "CCSD(T)": -0.68}, {"member": "e⁻ + CHClBr → CHCl + Br⁻", "note": "The methods disagree on the spin of CHCl: the triplet is lower in PBE0-D3(BJ), by up to 0.04 eV. The relaxed CHCl is taken as the singlet in every method. In the reference determinant of CCSD(T), CHCl is a mixture of spins (⟨S²⟩ is 0.42, against 0.00 for a pure singlet), which makes CCSD(T) less sure.", "ωB97M-V": -0.37, "PBE0-D3(BJ)": 0.0, "r²SCAN-D4": -0.18, "B2GP-PLYP-D3(BJ)": -0.23, "CCSD(T)": -0.35}, {"member": "e⁻ + CH2ClBr → CH2Cl + Br⁻", "ωB97M-V": -0.58, "PBE0-D3(BJ)": -0.59, "r²SCAN-D4": -0.75, "B2GP-PLYP-D3(BJ)": -0.6, "CCSD(T)": -0.57}], "agreement": {"margin": 0.05, "all methods": {"on_each_member's_sign": {"agree": 2, "disagree": 0, "too_close_to_tell": 1}, "on_each_pair's_order": {"agree": 2, "disagree": 1}}, "PBE0-D3(BJ) against ωB97M-V": {"on_each_member's_sign": {"agree": 2, "disagree": 0, "too_close_to_tell": 1}, "on_each_pair's_order": {"agree": 2, "disagree": 0, "too_close_to_tell": 1}, "mean_difference": 0.15, "mean_absolute_difference_as_percent_of_the_mean_size": 29.0, "mean_absolute_difference_in_changes_between_members_as_percent_of_their_mean_size": 126.7}, "r²SCAN-D4 against ωB97M-V": {"on_each_member's_sign": {"agree": 3, "disagree": 0}, "on_each_pair's_order": {"agree": 2, "disagree": 1}, "mean_difference": 0.0233, "mean_absolute_difference_as_percent_of_the_mean_size": 25.3, "mean_absolute_difference_in_changes_between_members_as_percent_of_their_mean_size": 120.0}, "B2GP-PLYP-D3(BJ) against ωB97M-V": {"on_each_member's_sign": {"agree": 3, "disagree": 0}, "on_each_pair's_order": {"agree": 3, "disagree": 0}, "mean_difference": 0.03, "mean_absolute_difference_as_percent_of_the_mean_size": 11.7, "mean_absolute_difference_in_changes_between_members_as_percent_of_their_mean_size": 56.7}, "CCSD(T) against ωB97M-V": {"on_each_member's_sign": {"agree": 3, "disagree": 0}, "on_each_pair's_order": {"agree": 3, "disagree": 0}, "mean_difference": 0.00667, "mean_absolute_difference_as_percent_of_the_mean_size": 2.5, "mean_absolute_difference_in_changes_between_members_as_percent_of_their_mean_size": 10.0}}}, {"quantity": "the threshold at 0 K of dissociative ionisation, in eV", "methods_and_checks": ["A threshold is the least energy that an electron has to bring for the parts at rest, with no barrier or resonance calculated, and a negative one means that the step gives out energy. Single points in PySCF, in a triple-zeta basis with diffuse functions (quadruple zeta for CCSD(T)), on ωB97X-D3(BJ) structures, with a shared spin–orbit shift and, unless the value is vertical, zero-point energy. A member may never have been made. Each ion has the lowest form that any start reached. Other isomers weren't searched for, and may lie lower. The check that follows covers only the members that are marked as within it. On 16 measured thresholds of dissociative ionisation (of halomethanes, three hydrides and three carbonyls), ωB97M-V is off by a mean of 0.25 eV (2.1%), which passes the limit of 3% that was set beforehand, as do its trends."], "members": [{"member": "e⁻ + CClBr → CCl⁺ + Br + 2 e⁻", "note": "It's within the check.", "ωB97M-V": 11.35, "PBE0-D3(BJ)": 11.75, "r²SCAN-D4": 11.81, "B2GP-PLYP-D3(BJ)": 11.43, "CCSD(T)": 11.37}, {"member": "e⁻ + CHClBr → CHCl⁺ + Br + 2 e⁻", "ωB97M-V": 12.0, "PBE0-D3(BJ)": 12.25, "r²SCAN-D4": 12.23, "B2GP-PLYP-D3(BJ)": 12.01, "CCSD(T)": 12.04}, {"member": "e⁻ + CH2ClBr → CH2Cl⁺ + Br + 2 e⁻", "note": "It's within the check.", "ωB97M-V": 11.32, "PBE0-D3(BJ)": 11.53, "r²SCAN-D4": 11.52, "B2GP-PLYP-D3(BJ)": 11.35, "CCSD(T)": 11.39}], "agreement": {"margin": 0.05, "all methods": {"on_each_member's_sign": {"agree": 3, "disagree": 0}, "on_each_pair's_order": {"agree": 2, "disagree": 0, "too_close_to_tell": 1}}, "PBE0-D3(BJ) against ωB97M-V": {"on_each_member's_sign": {"agree": 3, "disagree": 0}, "on_each_pair's_order": {"agree": 2, "disagree": 0, "too_close_to_tell": 1}, "mean_difference": 0.287, "mean_absolute_difference_as_percent_of_the_mean_size": 2.5, "mean_absolute_difference_in_changes_between_members_as_percent_of_their_mean_size": 27.9}, "r²SCAN-D4 against ωB97M-V": {"on_each_member's_sign": {"agree": 3, "disagree": 0}, "on_each_pair's_order": {"agree": 2, "disagree": 0, "too_close_to_tell": 1}, "mean_difference": 0.297, "mean_absolute_difference_as_percent_of_the_mean_size": 2.6, "mean_absolute_difference_in_changes_between_members_as_percent_of_their_mean_size": 38.2}, "B2GP-PLYP-D3(BJ) against ωB97M-V": {"on_each_member's_sign": {"agree": 3, "disagree": 0}, "on_each_pair's_order": {"agree": 2, "disagree": 0, "too_close_to_tell": 1}, "mean_difference": 0.04, "mean_absolute_difference_as_percent_of_the_mean_size": 0.3, "mean_absolute_difference_in_changes_between_members_as_percent_of_their_mean_size": 10.3}, "CCSD(T) against ωB97M-V": {"on_each_member's_sign": {"agree": 3, "disagree": 0}, "on_each_pair's_order": {"agree": 2, "disagree": 0, "too_close_to_tell": 1}, "mean_difference": 0.0433, "mean_absolute_difference_as_percent_of_the_mean_size": 0.4, "mean_absolute_difference_in_changes_between_members_as_percent_of_their_mean_size": 7.4}}}, {"quantity": "the threshold at 0 K of dissociative attachment, with the electron on what remains, in eV", "methods_and_checks": ["A threshold is the least energy that an electron has to bring for the parts at rest, with no barrier or resonance calculated, and a negative one means that the step gives out energy. Single points in PySCF, in a triple-zeta basis with diffuse functions (quadruple zeta for CCSD(T)), on ωB97X-D3(BJ) structures, with a shared spin–orbit shift and, unless the value is vertical, zero-point energy. A member may never have been made. Each ion has the lowest form that any start reached. Other isomers weren't searched for, and may lie lower. Thresholds of attachment aren't checked against measurements."], "members": [{"member": "e⁻ + CClBr → CCl⁻ + Br", "ωB97M-V": 1.4, "PBE0-D3(BJ)": 1.41, "r²SCAN-D4": 1.35, "B2GP-PLYP-D3(BJ)": 1.36, "CCSD(T)": 1.42}, {"member": "e⁻ + CHClBr → CHCl⁻ + Br", "ωB97M-V": 1.69, "PBE0-D3(BJ)": 1.92, "r²SCAN-D4": 1.85, "B2GP-PLYP-D3(BJ)": 1.76, "CCSD(T)": 1.68}, {"member": "e⁻ + CH2ClBr → CH2Cl⁻ + Br", "ωB97M-V": 1.99, "PBE0-D3(BJ)": 2.2, "r²SCAN-D4": 2.13, "B2GP-PLYP-D3(BJ)": 2.08, "CCSD(T)": 2.03}], "agreement": {"margin": 0.05, "all methods": {"on_each_member's_sign": {"agree": 3, "disagree": 0}, "on_each_pair's_order": {"agree": 3, "disagree": 0}}, "PBE0-D3(BJ) against ωB97M-V": {"on_each_member's_sign": {"agree": 3, "disagree": 0}, "on_each_pair's_order": {"agree": 3, "disagree": 0}, "mean_difference": 0.15, "mean_absolute_difference_as_percent_of_the_mean_size": 8.9, "mean_absolute_difference_in_changes_between_members_as_percent_of_their_mean_size": 37.3}, "r²SCAN-D4 against ωB97M-V": {"on_each_member's_sign": {"agree": 3, "disagree": 0}, "on_each_pair's_order": {"agree": 3, "disagree": 0}, "mean_difference": 0.0833, "mean_absolute_difference_as_percent_of_the_mean_size": 6.9, "mean_absolute_difference_in_changes_between_members_as_percent_of_their_mean_size": 35.6}, "B2GP-PLYP-D3(BJ) against ωB97M-V": {"on_each_member's_sign": {"agree": 3, "disagree": 0}, "on_each_pair's_order": {"agree": 3, "disagree": 0}, "mean_difference": 0.04, "mean_absolute_difference_as_percent_of_the_mean_size": 3.9, "mean_absolute_difference_in_changes_between_members_as_percent_of_their_mean_size": 22.0}, "CCSD(T) against ωB97M-V": {"on_each_member's_sign": {"agree": 3, "disagree": 0}, "on_each_pair's_order": {"agree": 3, "disagree": 0}, "mean_difference": 0.0167, "mean_absolute_difference_as_percent_of_the_mean_size": 1.4, "mean_absolute_difference_in_changes_between_members_as_percent_of_their_mean_size": 8.5}}}]}